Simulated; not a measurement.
{"formula": "Sr3In8Sn3", "space_group": "Immm", "property": "Bader charges", "method": {"name": "r²SCAN, with Bader's analysis of the density", "program": "our DFT code", "known_error": "In our tests on over 100 crystals, our DFT code's and VASP's mean charges of an element differed by 0.01 e in the median, and by about 0.3 e at most, in perchlorates, where our DFT code's match a calculation with all the electrons."}, "notes": ["Sites are numbered by element in the order of the structure's list, and are given only where an element's atoms differ by 0.05 e or more.", "A Bader charge is not an oxidation state: in a salt it's usually smaller, and in an alloy it also counts how the atoms share the space.", "Our own script averages the atoms' charges, and gives any maximum of the density on a bond between two like atoms of a non-metal or metalloid to those atoms.", "Electrons between the atoms, as in an electride, count as an atom's unless the density has a maximum there.", "The values leave out spin–orbit coupling.", "The remaining notes are on the crystal's structure and ground state.", "r²SCAN puts grey tin, the reference for Sn, about 0.1 eV per atom too far below white tin, the metal (against the real difference in Mehl et al., arXiv:2010.07168). So a metal's formation energy can be about 0.1 eV too high for each Sn atom, as our fit to measured intermetallics also finds, with a wide scatter. That changes its energy above the hull only where elemental Sn is a competing phase."], "values": {"mean_charges_e": {"Sr": 1.38, "In": -0.36, "Sn": -0.41}, "charges_of_unlike_sites_e": {"In1": -0.29, "In2": -0.43, "Sn1": -0.36, "Sn2": -0.44}, "mean_basin_volumes_Å3": {"Sr": 21.7, "In": 30.5, "Sn": 32.3}}, "structure": {"cell": {"a": 4.951, "b": 11.345, "c": 14.449}, "sites": [["Sr", "2a", 0, 0, 0], ["Sr", "4i", 0, 0, 0.3164], ["In", "8l", 0, 0.2715, 0.1482], ["In", "8l", 0, 0.3744, 0.3383], ["Sn", "2d", 0.5, 0, 0.5], ["Sn", "4h", 0, 0.207, 0.5]], "relaxed_in": "r²SCAN", "starting_structure": "a calculated one from the Alexandria database"}, "ground_state": {"method": "r²SCAN", "program": "our DFT code", "energy_above_hull_meV_per_atom": 42, "magnetic_order": "none"}, "run_times": {"this_property": ["Our DFT code, r²SCAN single point with Bader charges (14 atoms, 288 k-points): 22 s on 16 vCPUs (AMD EPYC)."]}}